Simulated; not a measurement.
{"formula": "BaCaZnP2", "space_group": "Cmc2_1", "property": "effective masses", "method": {"name": "r²SCAN+rVV10 without spin–orbit coupling or phonons, as the bare bands' conductivity masses, averaged over each edge's carriers at 300 K", "program": "The DFT code and BoltzTraP2 26.3.1", "known_error": "In our tests against HSE06 with spin–orbit coupling, r²SCAN's mean masses were 8% off for the electrons of 12 semiconductors and 13% off for the holes of nine, which were mostly too light."}, "notes": ["A carrier's mass is the harmonic mean over directions.", "The distance to the next band is the least at one k-point, among the states within 0.1 eV of the edge.", "Coordinates of k are in the reciprocal axes of the conventional cell."], "caution": "The crystal's structure or ground state is in some doubt; see the notes after the results.", "structure": {"cell": {"a": 4.205, "b": 16.826, "c": 6.932}, "sites": [["Ba", "4a", 0, 0.2021, 0], ["Ca", "4a", 0, 0.0251, 0.2988], ["Zn", "4a", 0, 0.4114, 0.1404], ["P", "4a", 0, 0.1563, 0.5543], ["P", "4a", 0, 0.446, 0.5078]], "relaxed_in": "r²SCAN+rVV10", "starting_structure": "a calculated one from the Open Quantum Materials Database"}, "values": {"electron_mass_mₑ": 0.35, "electron_masses_by_direction_mₑ": {"along a": 0.16, "along c": 0.7, "along b": 1.0}, "electron_density_of_states_mass_mₑ": 0.47, "effective_density_of_conduction_states_at_300_K_per_cm3": 8.2e+18, "conduction_bottom_at": "zone-boundary point k = (0, 1, 0)", "distance_to_the_next_conduction_band_eV": 1.22, "hole_mass_mₑ": 0.58, "hole_masses_by_direction_mₑ": {"along c": 0.33, "along a": 0.62, "along b": 1.8}, "hole_density_of_states_mass_mₑ": 1.0, "effective_density_of_valence_states_at_300_K_per_cm3": 2.5e+19, "valence_top_at": "Γ", "distance_to_the_next_valence_band_eV": 0.01}, "ground_state": {"method": "r²SCAN+rVV10", "program": "dft", "energy_above_hull_meV_per_atom": 0, "magnetic_order": "none"}, "notes_on_the_results": {"notes": ["The remaining notes are on the crystal's structure and ground state.", "At its size, the gap in r²SCAN+rVV10 is typically 20 to 40% too narrow, by our tests, and can be under half the real one."]}, "run_times": {"this_property": ["r²SCAN+rVV10 single point with band energies, 6 runs (10 atoms, 135 k-points): from 11 s (bands at 51 k-points) to 18 s (bands at 320 k-points) on 16 vCPUs (AMD EPYC), summing to 92 s.", "r²SCAN+rVV10 single point with band energies (10 atoms, 135 k-points, bands at 1 k-point): 15 s on 4 vCPUs (AMD EPYC).", "BoltzTraP2, band interpolation and Boltzmann transport (10 atoms, 5 bands, 664 irreducible k-points): 18 s on 4 vCPUs (AMD EPYC).", "Together these used 27 vCPU-minutes."]}}